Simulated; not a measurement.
{"formula": "Rb3Pa2S5Cl2", "space_group": "I4/mmm", "property": "relaxed structure and formation energy", "method": {"name": "r²SCAN+rVV10", "program": "dft", "known_error": "On compounds of Pa to Cm in our tests, with or without rVV10, it missed over 50 measured formation enthalpies by 0.07 to 0.08 eV per atom and 147 volumes by 2.2% on average. Its competing phases and elements may have used any of our builds. Put on one zero, their energies agreed within 0.13 meV per atom in nine of ten, but about one magnetic run in fifty ended in another state."}, "notes": ["A learned potential took the relaxation's first steps, and DFT finished it. No distortion of lower symmetry was looked for, except any that an order of spins or orbitals brings, so the crystal may be unstable against one.", "The values with spin–orbit coupling rest on a further run, with no atom moved and the spins started along c. All the others leave it out. With Pa to Cm we haven't tested the coupling's effect on the formation energy against measurement, and it can differ much between functionals and between programs.", "The hull is built from a list of measured and predicted phases of these elements, in the same method. Most of those were relaxed by a learned potential and then loosely by DFT, which in a few left the potential's cell as it was.", "In our tests the cohesive energies of Th to Cm missed by up to 1 eV per atom.", "A label such as Rb1 counts that element's sites, in the structure's order.", "Our list of phases has no other structure of this formula, so none was compared.", "Few compounds of Pa have been made, so a missing competing phase is likelier than usual.", "A partly filled 5f shell has several states in r²SCAN, and a calculation can end in one that is up to 0.1 eV per atom above the lowest, with another gap and another ranking of the magnetic orders.", "The moments on protactinium are the spins alone, without the orbital moment, which opposes the spin and is usually as large or larger. The real moments on protactinium, and their order, may be quite different, or they may vanish.", "Protactinium has no stable isotope, so this crystal is radioactive.", "r²SCAN+rVV10 can give a metal moments that are too large, or that the real one lacks, and can choose the wrong order."], "caution": "Some of these results are doubtful; see the notes after them.", "values": {"formation_energy_eV_per_atom": -1.938, "energy_above_hull_meV_per_atom": 64, "cohesive_energy_eV_per_atom": 4.79, "band_gap_eV": 0.0, "states_at_fermi_level_per_eV_per_atom": 0.93, "unenhanced_sommerfeld_coefficient_mJ_per_K2_per_mol_of_atoms": 2.19, "density_g_per_cm3": 4.18, "volume_Å3_per_atom": 31.44, "magnetic_order": "antiferromagnetic", "kind_of_order_is_decided_in_this_method": true, "net_moment_μB_per_formula_unit": 0.0, "formation_energy_with_spin_orbit_eV_per_atom": -1.946, "band_gap_with_spin_orbit_eV": 0.0, "states_at_fermi_level_with_spin_orbit_per_eV_per_atom": 0.9, "dimensions_of_bonding": 3, "is_polar": false, "nearest_neighbours_Å": {"Pa–S": 2.62, "Pa–Cl": 2.75, "Rb–Cl": 3.26, "Rb–S": 3.43}, "neighbours": {"Rb1": "12 S (4 at 3.73 and 8 at 3.78 Å) [RbS₁₂ cuboctahedron]", "Rb2": "5 Cl (1 at 3.26 and 4 at 3.77 Å) and 4 S at 3.43 Å", "Pa": "5 S (1 at 2.62 and 4 at 2.64 Å) and 1 Cl at 2.75 Å [PaS₅Cl octahedron]", "S1": "2 Pa at 2.62 Å (180° apart) and 4 Rb at 3.73 Å", "S2": "2 Pa at 2.64 Å (176° apart) and 4 Rb (2 at 3.43 and 2 at 3.78 Å)", "Cl": "1 Pa at 2.75 Å and 5 Rb (1 at 3.26 and 4 at 3.77 Å)"}, "lowest_mixture_of_other_formulas": [{"formula": "RbPa2S5", "space_group": "Immm", "share_of_atoms": 0.667, "formation_energy_eV_per_atom": -1.862, "structure_is_from": "OQMD"}, {"formula": "RbCl", "space_group": "Pm-3m", "share_of_atoms": 0.333, "formation_energy_eV_per_atom": -2.282, "structure_is_from": "the Materials Project"}], "energy_above_that_mixture_meV_per_atom": 64}, "structure": {"cell": {"a": 5.281, "c": 27.049}, "sites": [["Rb", "2a", 0, 0, 0], ["Rb", "4e", 0, 0, 0.1809], ["Pa", "4e", 0, 0, 0.4032], ["S", "2b", 0, 0, 0.5], ["S", "8g", 0, 0.5, 0.0999], ["Cl", "4e", 0, 0, 0.3014]], "relaxed_in": "r²SCAN+rVV10", "before_relaxation": {"source": "a calculated one from the Alexandria database", "space_group": "I4/mmm", "cell": {"a": 5.31, "c": 27.479}, "sites": [["Rb", "2a", 0, 0, 0], ["Rb", "4e", 0, 0, 0.1808], ["Pa", "4e", 0, 0, 0.4042], ["S", "2b", 0, 0, 0.5], ["S", "8g", 0, 0.5, 0.099], ["Cl", "4e", 0, 0, 0.3032]]}}, "notes_on_the_results": {"notes": ["The states at the Fermi level are averaged over about 0.1 eV. Its bands overlap so little that this average may be what gives it most of them, so they and the Sommerfeld coefficient are only rough.", "Through its 5 S and 1 Cl, Pa shares corners with 5 Pa (Pa–S–Pa 176 to 180°). That count leaves out Rb.", "The formation energy is relative to bcc Rb, tetragonal Pa, orthorhombic S₈ and Cl₂ molecules.", "The RbCl in the mixture lies 5 meV per atom below its usual form, which is in space group Fm-3m (COD 9009736).", "Any gap is under 0.05 eV, as the valence and conduction bands touch or nearly do. r²SCAN puts the filled 5f levels of protactinium too high and the empty ones too low, which can close a gap."]}, "run_times": {"relaxation_and_ground_state": ["The learned potential PET-MAD, first guess at the structure, which DFT may not use (12 atoms): 6 s on 4 vCPUs (AMD EPYC).", "r²SCAN+rVV10 single point, 4 runs (12 atoms, spin-polarised): from 53 s to 2.1 min (both of those: 100 k-points, light settings) on 4 vCPUs (Intel Xeon), summing to 4.8 min.", "r²SCAN+rVV10 single point, 6 runs (spin-polarised): from 19 s (12 atoms, 128 k-points, light settings) to 77 s (24 atoms, 64 k-points, light settings) on 16 vCPUs, summing to 3.9 min.", "r²SCAN+rVV10 relaxation (12 atoms, 100 k-points, spin-polarised, 5 steps): 74 s on 16 vCPUs (Intel Xeon).", "r²SCAN+rVV10 single point, 3 runs (12 atoms, light settings): from 12 s (100 k-points) to 25 s (49 k-points, spin-polarised) on 4 vCPUs (Intel Xeon), summing to 58 s.", "r²SCAN+rVV10 single point, 8 runs (24 atoms, spin-polarised): from 15 s (64 k-points, light settings) to 73 s (144 k-points) on 16 vCPUs (Intel Xeon), summing to 6.0 min.", "r²SCAN+rVV10 relaxation, 4 runs (spin-polarised): from 13 s (12 atoms, 240 k-points, 2 steps) to 60 s (24 atoms, 60 k-points, 5 steps) on 16 vCPUs, summing to 2.5 min.", "r²SCAN+rVV10 single point with band energies (24 atoms, 144 k-points, bands at 130 k-points, spin-polarised): 96 s on 16 vCPUs (Intel Xeon).", "r²SCAN+rVV10 single point with density of states (24 atoms, 36 k-points, 288-point k-mesh for the density of states, spin-polarised): 51 s on 16 vCPUs (Intel Xeon).", "r²SCAN+rVV10+SOC single point with density of states (24 atoms, 36 k-points, 288-point k-mesh for the density of states): 2.7 min on 16 vCPUs (Intel Xeon).", "Together these used 5.4 vCPU-hours."]}}